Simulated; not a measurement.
{"formula": "Sr4InGe", "space_group": "C2/c", "property": "electric field gradients and quadrupole couplings", "method": {"name": "r²SCAN", "program": "dft", "known_error": "These runs use the DFT code's usual PAW data, as the ground state did."}, "notes": ["The gradients are for atoms at rest. Vzz is the tensor's principal value of largest size. A coupling is the size of eQVzz/h, for the isotope's tabulated quadrupole moment Q (Stone, IAEA, INDC(NDS)-0833, 2021). A site's number counts its element's sites in the structure's order.", "Spin–orbit coupling is left out, which can move the gradients at and beside In. In our tests it moved some heavy elements' by next to nothing, and Bi's in Bi₂Se₃ by over half.", "The gradients are those of the magnetic state, whose order, uneven filling of the orbitals or slight distortion can give a site a gradient or an asymmetry that the structure's symmetry forbids. Where it makes a site's atoms differ, the largest is given. An NQR line leaves out the hyperfine field of that order, which would split it."], "caution": "Some of these results are doubtful; see the notes after them.", "structure": {"cell": {"a": 10.108, "b": 14.984, "c": 6.876, "beta": 116.13}, "sites": [["Sr", "8f", 0.1176, 0.1708, 0.072], ["Sr", "8f", 0.2084, 0.4356, 0.3057], ["In", "4e", 0, 0.6353, 0.25], ["Ge", "4e", 0, 0.0034, 0.25]], "relaxed_in": "r²SCAN", "starting_structure": "a calculated one from the Alexandria database"}, "values": {"sites": {"Sr1": {"Vzz_1e21_V_per_m2": -4.78, "asymmetry": 0.67, "isotope": "87Sr", "quadrupole_coupling_size_MHz": 35.3, "highest_NQR_line_MHz": 5.66}, "Sr2": {"Vzz_1e21_V_per_m2": -5.54, "asymmetry": 0.83, "isotope": "87Sr", "quadrupole_coupling_size_MHz": 40.9, "highest_NQR_line_MHz": 6.42}, "In": {"Vzz_1e21_V_per_m2": 13.0, "asymmetry": 0.96, "Vzz_axis": "at 71° to its shortest bond (to Sr)", "isotope": "115In", "quadrupole_coupling_size_MHz": 243, "highest_NQR_line_MHz": 37.3}, "Ge": {"Vzz_1e21_V_per_m2": 18.0, "asymmetry": 0.01, "isotope": "73Ge", "quadrupole_coupling_size_MHz": 85.3, "highest_NQR_line_MHz": 14.2}}}, "ground_state": {"method": "r²SCAN", "program": "dft", "energy_above_hull_meV_per_atom": 63, "magnetic_order": "ferromagnetic", "kind_of_order_is_decided_in_this_method": false}, "notes_on_the_results": {"notes": ["At Sr1, Sr2 and Ge, a coarser mesh of k-points may change the gradient by up to a quarter, or by 0.04 × 10²¹ V/m² where it is small.", "Where the asymmetry is near 1, Vzz's sign and axis say little.", "The remaining notes are on the crystal's structure and ground state.", "The magnetic order is undecided, since a rougher run with opposed spins, which are slight within the atomic spheres, ended near or below parallel spins and wasn't followed up. DFT often gives a metal weak moments that the real one lacks, so this one's may not be real."]}, "run_times": {"this_property": ["r²SCAN single point with electric field gradients, 3 runs (12 atoms, 420 k-points, spin-polarised): 2.6 to 3.8 min each on 16 vCPUs (Intel Xeon), summing to 9.3 min.", "r²SCAN search for the lowest filling of the orbitals with electric field gradients (12 atoms, 420 k-points, spin-polarised): 4.9 min on 16 vCPUs (Intel Xeon).", "r²SCAN single point with electric field gradients on a coarser k-mesh as a check, 3 runs (12 atoms, 192 k-points, spin-polarised): 93 s to 1.8 min each on 16 vCPUs (Intel Xeon), summing to 5.0 min.", "r²SCAN search for the lowest filling of the orbitals with electric field gradients on a coarser k-mesh as a check (12 atoms, 192 k-points, spin-polarised): 99 s on 16 vCPUs (Intel Xeon).", "Together these used 5.6 vCPU-hours."]}}